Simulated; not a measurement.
{"formula": "PdAgZn3", "space_group": "P2_1/m", "property": "Bader charges", "method": {"name": "r²SCAN, with Bader's analysis of the density", "program": "our DFT code", "known_error": "In our tests on over 100 crystals, our DFT code's and VASP's mean charges of an element differed by 0.01 e in the median, and by about 0.3 e at most, in perchlorates, where our DFT code's match a calculation with all the electrons."}, "notes": ["Sites are numbered by element in the order of the structure's list, and are given only where an element's atoms differ by 0.05 e or more.", "A Bader charge is not an oxidation state: in a salt it's usually smaller, and in an alloy it also counts how the atoms share the space.", "Our own script averages the atoms' charges, and gives any maximum of the density on a bond between two like atoms of a non-metal or metalloid to those atoms.", "Electrons between the atoms, as in an electride, count as an atom's unless the density has a maximum there."], "structure": {"cell": {"a": 4.553, "b": 4.46, "c": 7.506, "beta": 107.66}, "sites": [["Pd", "2e", 0.1115, 0.25, 0.2939], ["Ag", "2e", 0.3052, 0.25, 0.7014], ["Zn", "2e", 0.5022, 0.25, 0.1002], ["Zn", "2e", 0.7079, 0.25, 0.5015], ["Zn", "2e", 0.9026, 0.25, 0.9077]], "relaxed_in": "r²SCAN", "starting_structure": "a calculated one from the Alexandria database"}, "values": {"mean_charges_e": {"Pd": -0.6, "Ag": -0.26, "Zn": 0.29}, "charges_of_unlike_sites_e": {"Zn1": 0.22, "Zn2": 0.38, "Zn3": 0.26}, "mean_basin_volumes_Å3": {"Pd": 17.8, "Ag": 16.9, "Zn": 12.6}}, "ground_state": {"method": "r²SCAN", "program": "our DFT code", "energy_above_hull_meV_per_atom": 45, "magnetic_order": "none"}, "notes_on_the_results": {"notes": ["The remaining notes are on the crystal's structure and ground state.", "The crystal's relaxation began in space group P-1 with 10 atoms in the primitive cell, and ended within 0.03 Å of the higher symmetry of space group P2_1/m."]}, "run_times": {"this_property": ["Our DFT code, r²SCAN single point with Bader charges (10 atoms, 616 k-points): 24 s on 16 vCPUs (AMD EPYC)."]}}